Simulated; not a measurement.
{"step": "Rh(CH2CHCHCH2)(Cp)* → Rh(Cp)* + CH2CHCHCH2*", "abbreviations": {"Cp": "cyclopentadienyl, C5H5"}, "face": "Rh(111)", "about": "Part of a network of reactions for the thermal atomic layer deposition of Rh on itself. The slab was cut from the crystal at rev-vdW-DF2's lattice (a = 3.811 Å), and is 6.6 Å thick, with its lowest 50% of atoms held. In rev-vdW-DF2's tests of this slab with Cl, CO and an adatom, a finer k-mesh than the energies' moved an energy of adsorption by up to 0.01 eV (0.6%), a wider cell (where the site was the same) by 0.04 eV (2.1%), and more held layers by 0.06 eV (3.0%), where the percentages are of those energies' mean size. The clean slab has no moment in rev-vdW-DF2, but r²SCAN+rVV10 has a magnetic state that is 3 meV an atom lower, which isn't used.", "method": "Plane-wave PAW DFT in our DFT code. rev-vdW-DF2 made the structures and vibrations, from starts that learned potentials proposed, and r²SCAN+rVV10, optB88-vdW and RPBE are single points on those structures. optB88-vdW is close kin to rev-vdW-DF2, so their agreement shows little, and RPBE has no dispersion, so it binds large fragments too weakly. A star marks what is adsorbed. Each fragment is alone in its cell on a clean face, where a film that grows is crowded and rough. Energies are electronic, with no zero-point energy unless they say so. The slab is Rh100, with its lowest 50 atoms held, in a cell of 1.57 nm² by 25 Å, with a dipole correction. Its k-mesh is 2×2 shifted for structures and 3×3 for energies, which are extrapolated from a Gaussian smearing of 0.2 eV. Each energy had a search for lower electronic states. rev-vdW-DF2's also tested for a magnet, and the other methods have spin only where it found one. Wavenumbers are with the slab held still, so by the reduced mass the stretch of a bond to one of its atoms is too low, by up to about half where that atom is much the lighter. Reactants and products are each at their lowest found, and apart, from runs that aren't among those timed here. For a metal complex that any cycle doses, a whole silane, H2, O2, O3 and N2O, that is only among the forms in which it lands from the gas. Free molecules and solids were relaxed in rev-vdW-DF2 too, in cells and meshes of their own, and each method has one cutoff for them and the slab. Atoms count as bonded within 1.22 times the sum of their covalent radii plus 0.1 Å, and hollows of different stacking aren't told apart.", "search": "The learned potential PET-MAD began 32 scans, and refined the lowest, which it also tried at 24 other places. Another learned potential climbed from 32 copies of the lowest tops. DFT tried 2 of the lowest paths, and a lower one may exist. Moves between sites and conformers are taken to be faster than the step. One calculator jumped between all these structures, which is the likely cause of any warning on its trajectory's energy.", "known_errors": ["Against 15 barriers of small molecules on Ru, Rh, Ir and NiAl, derived from measurements (three are those of functionals that match molecular beams, one of them RPBE), the mean absolute error was 0.41 eV (46% of the mean size) in rev-vdW-DF2, 0.50 (55%) in r²SCAN+rVV10, 0.35 (39%) in optB88-vdW and 0.16 (18%) in RPBE. On average rev-vdW-DF2 put the 7 from the gas 0.56 eV (77%) too low, the 5 splittings on the surface 0.29 eV (31%) too low and the 3 recombinations 0.28 eV (22%) too high. In rev-vdW-DF2, 29 differences between them of over 0.2 eV (0.87 on average) were 58% off, and 86% had the right sign. So rev-vdW-DF2 missed our pass mark (0.2 eV and 25%, with differences under 50% off and 85% right in sign). RPBE met it. Trends between faces are barely tested. No measured case had a halogen, a precursor or a large ligand, or was on Mo or a silicide.", "In all 26 whole reactions that were checked against tabulated enthalpies (of metal halides, carbonyls and RuO₄), all four methods put the way from the gaseous precursor to the film too far uphill, by a mean 1.6 to 1.9 eV a molecule (47% to 57% of the mean size). Their spread doesn't show this error, and how it's shared among the steps is unknown.", "A random 162 steps were searched again on PET-MAD alone, about three times as hard and from another seed. In rev-vdW-DF2 its top was over 0.1 eV lower (about 14% of a typical barrier) in 24, and that much higher in 11. Only 10 of the lower ones were converged saddles that lead to the products, and those were at most 0.5 eV lower.", "As a test of the program alone, VASP made r²SCAN+rVV10 single points on the same structures for 1099 steps of smaller fragments without spin. Its barriers differed from our DFT code's by a mean 0.004 eV (0.6% of their mean size), and by at most 0.03."], "outcome": "The top is a saddle that was converged on DFT's forces, with a negative curvature along its mode. DFT relaxations from its two sides gave the structures before and after it. Those could stop at 0.05 eV/Å, so either may be a shelf and no true minimum. It's the highest point of a path of several stages, not all of which DFT followed. The reactants are still whole on both sides of this saddle, so it only changes how they're bound. A further search went on from there towards the products, and its top lies 0.69 eV lower in rev-vdW-DF2.", "top_above_the_reactants_eV": {"rev-vdW-DF2": 0.64, "r²SCAN+rVV10": 0.7, "optB88-vdW": 0.53, "RPBE": 0.57, "range": "0.17 eV, 28% of their mean size (0.17 eV without RPBE)"}, "top_above_the_free_molecule_eV": {"rev-vdW-DF2": -2.2, "r²SCAN+rVV10": -2.59, "optB88-vdW": -2.27, "RPBE": 0.0, "range": "2.59 eV, 147% of their mean size (0.39 eV without RPBE)", "signs": "too near zero to tell"}, "reaction_energy_eV": {"rev-vdW-DF2": -0.54, "r²SCAN+rVV10": -0.59, "optB88-vdW": -0.59, "RPBE": -0.91, "range": "0.37 eV, 56% of their mean size (0.05 eV without RPBE)", "signs": "agree"}, "rates": {"about": "By transition-state theory, at kT/h over the highest in free energy of the top and the two sides, with no tunnelling, diffusion or count of equivalent paths. Where two fragments meet, a constant is per site, and is to be multiplied by both coverages. The adsorbate's atoms vibrate harmonically on a rigid slab, with imaginary modes and those under 50 cm⁻¹ raised to that, which understates the entropy of what is loosely bound.", "°C": [200, 300, 400], "forward": {"rev-vdW-DF2_zero_point_change_to_the_top_eV": -0.03, "rev-vdW-DF2_prefactor_over_the_top_at_300_°C_per_s": "4.7e+12", "log10_rate_constant_per_s": {"rev-vdW-DF2": [6.1, 7.3, 8.1], "r²SCAN+rVV10": [5.4, 6.7, 7.7], "optB88-vdW": [7.2, 8.2, 8.9], "RPBE": [6.8, 7.9, 8.6], "range": [1.8, 1.5, 1.2], "range_without_RPBE": [1.8, 1.5, 1.2]}}, "backward": {"rev-vdW-DF2_zero_point_change_to_the_top_eV": -0.08, "rev-vdW-DF2_prefactor_over_the_top_at_300_°C_per_s": "9.4e+11", "log10_rate_constant_per_s": {"rev-vdW-DF2": [0.3, 2.4, 3.8], "r²SCAN+rVV10": [-1.0, 1.3, 2.9], "optB88-vdW": [0.8, 2.8, 4.2], "RPBE": [-3.0, -0.3, 1.5], "range": [3.8, 3.1, 2.7], "range_without_RPBE": [1.8, 1.5, 1.3]}}, "from_the_gas": {"about": "Of an ideal gas that is trapped at every collision, and then either leaves or takes this step, on 15 sites a nm².", "collisions_per_site_and_s_at_10_Pa": [5400.0, 4900.0, 4500.0], "log10_chance_per_collision": {"rev-vdW-DF2": [0.0, 0.0, 0.0], "r²SCAN+rVV10": [0.0, 0.0, 0.0], "optB88-vdW": [0.0, 0.0, 0.0], "RPBE": [-4.7, -4.7, -4.6], "range": [4.7, 4.7, 4.6], "range_without_RPBE": [0.0, 0.0, 0.0]}}}, "in_rev-vdW-DF2": {"apart": {"Rh(CH2CHCHCH2)(Cp)*": "Rh to 3 Rh; C to 1 Rh (×5)", "Rh(Cp)*": "Rh to 3 Rh", "CH2CHCHCH2*": "C to 1 Rh (×4)"}, "along_the_path": {"before": {"eV_against_the_top_on_the_structures_mesh": -0.45, "parting_Rh1–C2_Å": 2.21, "bonded": "Rh to 3 Rh; C to 1 Rh (×4)"}, "top": {"eV_against_the_top_on_the_structures_mesh": 0.0, "parting_Rh1–C2_Å": 2.12, "bonded": "Rh to 4 Rh; C to 1 Rh (×4)"}, "after": {"eV_against_the_top_on_the_structures_mesh": -1.08, "parting_Rh1–C2_Å": 2.05, "bonded": "Rh to 4 Rh; C to 1 Rh (×8)"}}, "at_the_top": {"bonds_to_the_slab_Å": {"Rh1–Rh(s)": [2.41, 2.53, 2.81, 3.13], "C12–Rh(s)": [2.2], "C16–Rh(s)": [2.18], "C18–Rh(s)": [2.09], "C20–Rh(s)": [2.21]}, "own_bonds_Å": {"Rh1–C2": 2.12, "Rh1–C5": 2.21, "C2–C5": 1.42, "C5–C7": 1.47, "C7–C9": 1.35, "Rh1–C14": 2.1, "C12–C14": 1.5, "C14–C16": 1.49, "C16–C18": 1.49, "C12–C20": 1.44, "C18–C20": 1.47}, "bader_charge_e": -0.05, "bader_charges_e": {"Rh1": 0.24, "C2": -0.11, "C5": -0.09, "C7": -0.03, "C9": -0.05, "C12": -0.08, "C14": -0.08, "C16": -0.09, "C18": -0.09, "C20": -0.1}, "work_function_eV": {"clean": 5.42, "with_it": 4.57}, "d_band_centre_of_the_bonded_atoms_when_clean_eV": -1.77, "largest_move_of_a_slab_atom_Å": 0.24, "wavenumbers_cm-1": "52i 28 62 78 95 121 130 155 163 193 206 275 311 343 368 383 431 548 569 574 627 706 735 746 772 798 841 847 878 884 898 902 906 917 945 961 965 1005 1023 1024 1065 1180 1201 1214 1233 1285 1304 1311 1367 1405 1456 1584 2914 2988 2995 3004 3008 3010 3039 3045 3081 3090 3134", "structure_Å": "Rh1 0.00 0.00 1.97; C2 0.91 0.18 3.88; H3 1.51 -0.71 4.09; H4 0.15 0.42 4.63; C5 1.48 1.21 3.09; H6 2.48 1.05 2.69; C7 1.02 2.61 3.08; H8 1.75 3.32 2.67; C9 -0.16 3.08 3.51; H10 -0.38 4.15 3.47; H11 -0.95 2.43 3.90; C12 -0.48 -3.01 2.39; H13 0.47 -3.37 2.79; C14 -1.01 -1.66 2.78; H15 -0.94 -1.47 3.86; C16 -2.41 -1.66 2.26; H17 -3.13 -0.96 2.70; C18 -2.83 -3.07 2.07; H19 -3.74 -3.44 2.57; C20 -1.59 -3.87 2.13; H21 -1.59 -4.95 2.35; Rh(s) 0.83 -1.07 -0.02; Rh(s) -0.65 1.42 -0.01; Rh(s) 2.07 1.32 0.02; Rh(s) -1.98 -0.98 0.23; Rh(s) -0.58 -3.36 0.22; Rh(s) -3.31 -3.32 0.05"}}, "notes": ["Whatever has over nine atoms other than H is in a wider cell than the rest. Each energy is taken against its own cell's clean slab."], "notes_on_the_results": {"doubts": ["Rh(CH2CHCHCH2)(Cp)* has a ring that lies on the slab, and holds its Rh by only one carbon, so it's well on the way to splitting."]}, "run_times": ["a search for a fragment's poses with the learned potential PET-MAD (121 atoms): 1,165 s on 16 vCPUs (AMD EPYC).", "a search for a step's saddles with the learned potential PET-MAD, 2 runs (121 atoms): 1,633 to 2,689 s each on 16 vCPUs (AMD EPYC).", "rev-vdW-DF2 search for a saddle and its ends in our DFT code, with the learned potential PET-MAD choosing the steps, 2 runs (121 atoms): 1,206 to 2,265 s each on 16 vCPUs (AMD EPYC, Intel Xeon).", "rev-vdW-DF2 relaxation of a slab in our DFT code (100 atoms): 59 s on 16 vCPUs (AMD EPYC).", "rev-vdW-DF2 single point on a slab in our DFT code, with a search for lower electronic states, 3 runs (100 to 121 atoms): 37 to 1,108 s each on 16 vCPUs (AMD EPYC).", "r²SCAN+rVV10 single point on a slab in our DFT code, with a search for lower electronic states, 2 runs (100 to 121 atoms): 352 to 408 s each on 16 vCPUs (AMD EPYC).", "optB88-vdW single point on a slab in our DFT code, with a search for lower electronic states, 2 runs (100 to 121 atoms): 75 to 127 s each on 16 vCPUs (AMD EPYC).", "RPBE single point on a slab in our DFT code, with a search for lower electronic states, 2 runs (100 to 121 atoms): 57 to 94 s each on 16 vCPUs (AMD EPYC).", "searches for saddles and their ends with a learned potential, and not DFT (121 atoms): 31 s on one shared H100.", "rev-vdW-DF2 force constants of an adsorbate by finite differences in our DFT code, 4 runs (121 atoms): 1,054 to 1,841 s each on 16 vCPUs (AMD EPYC, Intel Xeon)."]}